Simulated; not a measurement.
{"material": "amorphous SiO₂/largely crystalline HfO₂ with an oxide layer of 75% Ac and 25% Pm", "family": "dipole layers between amorphous silica and largely crystalline hafnia", "design": {"dopant": "Ac", "codopant": "Pm", "share": 25}, "added_cations_1e14_per_cm2": {"Ac": 5.44, "Pm": 1.81}, "method": "Learned potentials made this structure. NEP89 quenched the two films, and PET-MAD relaxed them, and then, with every mass set to 25 u, melted the middle of the stack at 5000 K, held it at 3200 K for 4.5 ps, cooled it to 1400 K in 9 ps and then to 100 K, and relaxed it. r²SCAN in our DFT code at 500 eV (PAW, Γ point, dipole correction) then relaxed it for up to 12 steps, towards 0.12 eV/Å. Atoms tagged 0 stayed where the potentials put them, and those tagged 2 moved as one body. The undoped stacks' and crystalline oxides' values were calculated beforehand in our DFT code, with the same PAW files. A threshold shift is the vacuum step of a blank, which is the same stack with a layer of HfO₂, less this stack's. The learned potential is poor for open 4f shells, so it melted La in place of Pm, and only the DFT relaxation tells the two apart. There Pm is trivalent, with its 4f electrons held in the core, so their levels are left out of the gap.", "check_against_measurements": "This method missed its check: for six elements, differences between mean shifts were 0.32 V off, where 0.25 was allowed and predicting no change gives 0.44. That supports a large change's direction, and not its size. The other quantities are unchecked. No measured shift was compared for Ac. No measured shift was compared for Pm.", "limits": "There is no silicon channel, gate metal or fixed charge, and the layer was put at the interface by hand. The potentials have no explicit long-range electrostatics. PET-MAD's energies favour large dipoles more than r²SCAN's do, so it probably exaggerates differences between layers. The slab's free faces can set its gap. The melt's height is fixed by an assumed volume for each oxide, which the added thickness mostly repeats.", "note": "This is one small glass. Its step scatters from glass to glass by 0.6 to 1.2 V, depending on the layer, so only the mean of many is a prediction. A state's shares are as our DFT code divides it among the atoms, and another division would give other shares.", "caution": "Some of these results are doubtful; see the notes after them.", "zero_of_the_shifts": "The blank only adds HfO₂ to HfO₂, which should shift nothing, yet its vacuum step lies 0.26 ± 0.05 V from that of the stack with no layer, for an unknown cause. So the zero of these shifts is unsure by about that much, and those from the blank were mostly more negative than the measured ones.", "threshold_shift_of_all_cells_V": {"mean": -0.536, "standard_error": 0.059, "cells": 127, "mean_from_the_stack_with_no_layer": -0.267}, "r2SCAN": {"vacuum_step_hafnia_less_silica_eV": 0.064, "slab_gap_eV": 3.656, "highest_filled_state_shares": {"O": 0.95, "Si": 0.0, "Hf": 0.04, "Ac": 0.01, "Pm": 0.0}, "lowest_empty_state_shares": {"O": 0.68, "Si": 0.22, "Hf": 0.02, "Ac": 0.05, "Pm": 0.03}, "threshold_shift_V": -1.649, "largest_force_left_eV_per_angstrom": 0.079, "dopants": {"Ac": {"effective_coordination_number": 5.58, "oxygen_bond_angstrom": 2.542, "share_of_its_oxygens_on_Si": 0.34, "share_of_its_oxygens_on_Hf": 0.72}, "Pm": {"effective_coordination_number": 5.5, "oxygen_bond_angstrom": 2.378, "share_of_its_oxygens_on_Si": 0.75, "share_of_its_oxygens_on_Hf": 0.42}}, "Si_O_Si_bridges": 41, "oxygens_on_one_Si": 13, "O_O_bonds": 0}, "structure_from_the_learned_potentials": {"cell_angstrom": [10.5, 10.5, 30.0], "elements": "O O Si O O O O Si O O O Si O O O Si O Si Si O O O O O O O Si O Si Si O O O Si O O Si O Si O Si O O O O Si O O Si O Si O O O O Si O O Si O O Si Si O O Si Si O Si Si O O O Hf O Hf O Hf Hf Hf Hf Hf O O O O O Hf O O O O O O O Hf O Hf O Hf O Hf O O Hf O Hf O Hf O O O Hf O O O O Hf O O O O O Hf O Hf Hf O O O Hf O Hf O O O O Hf O Hf O O O O O O O O O O O Ac Ac O O O Ac Ac Ac Pm O Ac O Pm", "tags": "01110110011110011111010011011001010100000110011000001100011110110000110111122212122222121112121122212221112212111122212212121121121111112222212111111111111111111111", "positions_angstrom": [[8.967, 6.445, 8.33], [1.202, 9.848, 12.747], [0.834, 4.864, 16.138], [5.09, 6.847, 9.806], [9.405, 0.626, 8.216], [10.352, 7.404, 11.593], [9.32, 4.988, 10.518], [9.169, 3.607, 6.461], [5.308, 5.463, 5.502], [0.481, 0.919, 16.558], [7.312, 10.078, 13.094], [6.719, 10.126, 11.557], [4.988, 2.306, 13.788], [7.286, 8.563, 8.094], [1.901, 3.538, 7.743], [0.371, 0.632, 12.275], [7.818, 0.022, 10.445], [2.029, 4.368, 9.097], [9.3, 10.449, 9.681], [2.911, 9.521, 9.884], [4.008, 9.13, 7.583], [3.608, 4.76, 9.35], [6.119, 5.39, 7.935], [0.86, 5.498, 9.004], [4.432, 5.467, 14.382], [9.042, 5.757, 13.093], [3.455, 10.267, 8.578], [5.76, 6.422, 12.226], [5.992, 2.833, 12.672], [6.698, 5.622, 6.383], [3.082, 10.198, 5.421], [10.362, 0.544, 10.726], [2.336, 0.606, 7.754], [8.092, 0.957, 13.655], [7.866, 4.524, 6.036], [9.616, 0.709, 13.283], [9.377, 0.523, 6.589], [7.292, 7.122, 6.028], [1.704, 3.716, 6.14], [3.676, 7.601, 5.287], [1.979, 0.696, 6.16], [1.117, 2.046, 12.515], [5.358, 0.473, 11.606], [3.804, 6.419, 7.467], [4.608, 0.813, 9.101], [2.19, 2.861, 11.601], [5.508, 2.862, 11.07], [8.884, 2.026, 6.137], [8.414, 7.812, 9.004], [9.402, 3.874, 8.046], [4.685, 5.792, 8.658], [0.396, 0.261, 6.012], [1.478, 3.447, 10.29], [2.886, 3.968, 12.472], [2.661, 4.949, 5.578], [9.754, 5.168, 8.951], [0.123, 4.007, 5.779], [0.577, 3.774, 14.995], [5.856, 5.711, 13.685], [5.98, 8.725, 11.279], [7.753, 7.134, 10.429], [7.172, 8.71, 6.46], [9.452, 6.136, 11.633], [3.158, 1.661, 11.078], [8.358, 9.813, 6.091], [4.127, 9.036, 5.966], [3.829, 6.07, 5.884], [2.122, 2.226, 5.584], [6.189, 7.186, 10.913], [4.667, 1.528, 10.57], [5.762, 9.239, 5.794], [9.54, 8.861, 9.41], [0.638, 6.167, 20.232], [6.18, 5.942, 17.489], [7.044, 10.245, 17.32], [3.764, 9.372, 23.178], [0.263, 5.491, 24.658], [2.011, 1.536, 24.281], [3.6, 8.75, 17.828], [7.26, 4.128, 23.188], [5.416, 5.426, 20.615], [2.013, 6.788, 24.286], [9.002, 5.538, 22.706], [7.264, 7.936, 24.713], [9.0, 0.287, 22.695], [0.262, 7.934, 24.708], [8.815, 4.79, 18.702], [0.262, 4.125, 23.183], [2.144, 8.265, 16.339], [3.527, 9.705, 21.07], [3.865, 6.714, 20.862], [5.515, 8.258, 22.897], [4.737, 7.261, 16.777], [2.011, 5.537, 22.702], [0.708, 9.22, 20.952], [9.056, 0.269, 16.835], [7.26, 2.683, 24.71], [7.262, 9.374, 23.178], [9.009, 3.012, 22.894], [9.022, 5.562, 20.551], [9.011, 8.258, 22.894], [0.261, 9.373, 23.179], [7.256, 0.241, 24.652], [4.43, 8.402, 14.14], [7.436, 8.607, 18.986], [9.05, 9.264, 15.419], [9.008, 1.537, 24.28], [5.51, 3.011, 22.896], [1.814, 0.263, 20.586], [5.513, 5.54, 22.704], [1.377, 1.921, 19.313], [6.38, 6.742, 19.373], [2.206, 1.097, 17.43], [3.84, 0.034, 16.794], [3.764, 0.238, 24.651], [2.014, 3.008, 22.891], [0.262, 2.681, 24.703], [9.905, 3.162, 18.878], [5.509, 0.288, 22.692], [3.762, 7.932, 24.708], [5.028, 4.68, 18.666], [2.012, 8.258, 22.894], [7.256, 4.601, 21.074], [5.514, 6.787, 24.291], [2.291, 10.085, 18.787], [3.245, 7.112, 15.125], [5.51, 1.534, 24.281], [8.855, 7.408, 19.825], [3.913, 4.066, 21.086], [0.254, 0.24, 24.651], [5.372, 10.419, 20.546], [10.24, 6.066, 15.947], [2.05, 7.34, 20.891], [2.367, 5.382, 16.115], [9.307, 9.512, 18.342], [3.288, 2.738, 17.114], [7.259, 5.491, 24.668], [9.011, 6.788, 24.29], [3.759, 2.68, 24.71], [3.762, 4.124, 23.185], [2.009, 0.285, 22.698], [7.55, 7.434, 17.223], [3.762, 5.49, 24.66], [5.276, 9.145, 18.958], [1.997, 7.219, 13.588], [6.889, 6.418, 14.684], [5.162, 1.547, 19.566], [2.364, 7.537, 18.901], [6.751, 4.266, 16.532], [0.651, 4.134, 17.606], [7.902, 1.388, 15.185], [6.54, 8.793, 15.402], [5.896, 2.019, 17.427], [8.594, 1.984, 17.98], [7.476, 2.097, 12.681], [10.254, 3.814, 20.741], [8.52, 4.266, 14.956], [2.707, 4.267, 19.127], [0.038, 7.535, 18.025], [3.101, 3.444, 14.637], [6.532, 4.293, 13.21], [3.17, 8.72, 12.017], [7.138, 9.55, 20.845], [10.418, 7.998, 14.0]]}, "structure_after_r2SCAN": {"cell_angstrom": [10.5, 10.5, 30.0], "elements": "O O Si O O O O Si O O O Si O O O Si O Si Si O O O O O O O Si O Si Si O O O Si O O Si O Si O Si O O O O Si O O Si O Si O O O O Si O O Si O O Si Si O O Si Si O Si Si O O O Hf O Hf O Hf Hf Hf Hf Hf O O O O O Hf O O O O O O O Hf O Hf O Hf O Hf O O Hf O Hf O Hf O O O Hf O O O O Hf O O O O O Hf O Hf Hf O O O Hf O Hf O O O O Hf O Hf O O O O O O O O O O O Ac Ac O O O Ac Ac Ac Pm O Ac O Pm", "tags": "01110110011110011111010011011001010100000110011000001100011110110000110111122212122222121112121122212221112212111122212212121121121111112222212111111111111111111111", "positions_angstrom": [[8.967, 6.445, 8.33], [1.069, 9.753, 12.809], [0.861, 4.867, 16.069], [5.088, 6.842, 9.792], [9.405, 0.626, 8.216], [10.359, 7.402, 11.576], [9.308, 4.988, 10.512], [9.169, 3.607, 6.461], [5.308, 5.463, 5.502], [0.53, 0.787, 16.48], [7.33, 10.012, 13.025], [6.696, 10.119, 11.512], [4.918, 2.333, 13.775], [7.286, 8.563, 8.094], [1.901, 3.538, 7.743], [0.323, 0.579, 12.317], [7.786, 0.023, 10.387], [2.016, 4.35, 9.115], [9.289, 10.441, 9.684], [2.896, 9.519, 9.864], [4.008, 9.13, 7.583], [3.596, 4.764, 9.336], [6.119, 5.39, 7.935], [0.86, 5.498, 9.004], [4.431, 5.443, 14.355], [9.042, 5.794, 13.093], [3.455, 10.267, 8.578], [5.756, 6.439, 12.216], [5.943, 2.838, 12.671], [6.698, 5.622, 6.383], [3.082, 10.198, 5.421], [10.332, 0.508, 10.75], [2.336, 0.606, 7.754], [8.03, 0.908, 13.636], [7.866, 4.524, 6.036], [9.57, 0.801, 13.299], [9.377, 0.523, 6.589], [7.292, 7.122, 6.028], [1.704, 3.716, 6.14], [3.676, 7.601, 5.287], [1.979, 0.696, 6.16], [1.134, 1.959, 12.508], [5.352, 0.483, 11.61], [3.804, 6.419, 7.467], [4.608, 0.813, 9.101], [2.163, 2.83, 11.615], [5.482, 2.87, 11.058], [8.884, 2.026, 6.137], [8.414, 7.812, 9.004], [9.402, 3.874, 8.046], [4.685, 5.792, 8.658], [0.396, 0.261, 6.012], [1.453, 3.421, 10.287], [2.811, 3.964, 12.478], [2.661, 4.949, 5.578], [9.754, 5.168, 8.951], [0.123, 4.007, 5.779], [0.657, 3.712, 14.984], [5.858, 5.71, 13.676], [5.941, 8.742, 11.185], [7.743, 7.15, 10.414], [7.172, 8.71, 6.46], [9.463, 6.135, 11.629], [3.144, 1.666, 11.046], [8.358, 9.813, 6.091], [4.127, 9.036, 5.966], [3.829, 6.07, 5.884], [2.122, 2.226, 5.584], [6.179, 7.198, 10.905], [4.654, 1.526, 10.574], [5.762, 9.239, 5.794], [9.545, 8.858, 9.386], [0.56, 6.154, 20.251], [6.232, 5.924, 17.521], [7.08, 10.204, 17.37], [3.692, 9.417, 23.169], [0.191, 5.536, 24.649], [1.939, 1.58, 24.272], [3.587, 8.691, 17.864], [7.188, 4.173, 23.179], [5.351, 5.465, 20.61], [1.941, 6.833, 24.277], [8.93, 5.583, 22.697], [7.192, 7.981, 24.703], [8.928, 0.332, 22.686], [0.19, 7.979, 24.699], [8.73, 4.815, 18.674], [0.19, 4.17, 23.174], [2.16, 8.219, 16.363], [3.466, 9.752, 21.078], [3.818, 6.761, 20.883], [5.443, 8.303, 22.888], [4.765, 7.227, 16.786], [1.939, 5.582, 22.693], [0.664, 9.237, 20.948], [9.101, 0.203, 16.81], [7.188, 2.728, 24.701], [7.19, 9.419, 23.169], [8.937, 3.057, 22.885], [8.95, 5.56, 20.539], [8.939, 8.303, 22.885], [0.189, 9.418, 23.17], [7.185, 0.286, 24.643], [4.422, 8.343, 14.087], [7.428, 8.636, 19.01], [9.107, 9.179, 15.405], [8.936, 1.582, 24.271], [5.438, 3.056, 22.887], [1.748, 0.273, 20.544], [5.442, 5.585, 22.695], [1.332, 1.931, 19.208], [6.362, 6.758, 19.402], [2.229, 1.018, 17.361], [3.864, -0.066, 16.781], [3.692, 0.283, 24.642], [1.942, 3.053, 22.882], [0.19, 2.726, 24.694], [9.867, 3.2, 18.822], [5.437, 0.333, 22.683], [3.691, 7.978, 24.699], [5.018, 4.695, 18.662], [1.94, 8.303, 22.885], [7.182, 4.611, 21.081], [5.442, 6.832, 24.282], [2.301, 10.075, 18.788], [3.258, 7.107, 15.142], [5.438, 1.579, 24.272], [8.815, 7.42, 19.852], [3.845, 4.106, 21.081], [0.182, 0.285, 24.642], [5.309, 10.434, 20.529], [10.287, 6.071, 15.773], [1.978, 7.327, 20.903], [2.408, 5.346, 16.093], [9.344, 9.512, 18.351], [3.272, 2.677, 16.964], [7.187, 5.536, 24.659], [8.939, 6.833, 24.281], [3.687, 2.725, 24.701], [3.69, 4.17, 23.176], [1.937, 0.33, 22.689], [7.571, 7.425, 17.258], [3.69, 5.535, 24.651], [5.248, 9.13, 18.986], [1.967, 7.144, 13.644], [6.896, 6.405, 14.669], [5.092, 1.544, 19.534], [2.302, 7.506, 18.919], [6.752, 4.244, 16.505], [0.583, 4.278, 17.581], [7.782, 1.234, 15.178], [6.526, 8.79, 15.432], [5.902, 1.977, 17.375], [8.651, 2.013, 17.817], [7.403, 2.065, 12.689], [10.166, 3.801, 20.705], [8.517, 4.207, 14.945], [2.706, 4.215, 19.05], [-0.023, 7.448, 18.001], [3.121, 3.526, 14.642], [6.524, 4.292, 13.178], [3.071, 8.625, 12.018], [7.093, 9.592, 20.855], [10.399, 7.869, 14.007]]}, "notes_on_the_results": {"known_limit": "Where our DFT code holds a lanthanide's 4f shell in the core, it uses pslibrary's PAW files with an added f projector. That projector was set by agreement with VASP, so a repeat in VASP isn't wholly independent. "}, "run_times": ["melt and quench of 2 cells with the learned potential PET-MAD, 64 runs (164 atoms): 2,032 to 6,404 s each on 4 vCPUs (AMD EPYC, Intel Xeon).", "r²SCAN relaxation in our DFT code, 127 runs (164 atoms): 385 to 2,608 s each on 16 vCPUs (AMD EPYC, Intel Xeon).", "HSE06 single point in our DFT code, 4 runs (164 atoms): 927 to 1,540 s each on 16 vCPUs (AMD EPYC)."]}